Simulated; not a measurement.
{"formula": "Co5InGa4", "space_group": "P4/mmm", "property": "relaxed structure and formation energy", "method": {"name": "r²SCAN", "program": "dft", "known_error": "On magnetic metals in our tests, it missed measured formation enthalpies by 0.08 eV per atom and volumes by 2% on average. Its competing phases and elements may have used any of our builds. Put on one zero, their energies agreed within 0.13 meV per atom in nine of ten, but about one magnetic run in fifty ended in another state."}, "notes": ["A learned potential took the relaxation's first steps, and DFT finished it. No distortion of lower symmetry was looked for, except any that an order of spins or orbitals brings, so the crystal may be unstable against one.", "The hull is built from a list of measured and predicted phases of these elements, in the same method. Most of those were relaxed by a learned potential and then loosely by DFT, which in a few left the potential's cell as it was.", "In our tests the cohesive energies of 22 transition metals missed by 0.4 eV per atom on average, and a compound carries its elements' errors in proportion.", "The states at the Fermi level are averaged over about 0.1 eV.", "A label such as Co1 counts that element's sites, in the structure's order.", "Our list of phases has no other structure of this formula, so none was compared.", "r²SCAN puts the magnetic metals Cr, Fe and Co too low in energy beside many of their compounds, so one that has been made can seem unstable, most of all where that element is among its competing phases. In our tests, the formation energies of CoSb, Co₂P, Zr₂Co, HfCo₂, FeGe, FeSi and Cr₃Si lay about 0.1 to 0.2 eV per atom above measured ones, but those of Pt's alloys with Cr or Fe (CrPt₃, FePt, FePt₃ and Fe₃Pt) lay about as far below.", "r²SCAN can give a metal moments that are too large, or that the real one lacks, and can choose the wrong order."], "caution": "Some of these results are doubtful; see the notes after them.", "structure": {"cell": {"a": 2.904, "c": 14.683}, "sites": [["Co", "1a", 0, 0, 0], ["Co", "2g", 0, 0, 0.1897], ["Co", "2g", 0, 0, 0.3793], ["In", "1d", 0.5, 0.5, 0.5], ["Ga", "2h", 0.5, 0.5, 0.0958], ["Ga", "2h", 0.5, 0.5, 0.2877]], "relaxed_in": "r²SCAN", "before_relaxation": {"source": "a calculated one from the Alexandria database", "space_group": "P4/mmm", "cell": {"a": 2.888, "c": 15.131}, "sites": [["Co", "1a", 0, 0, 0], ["Co", "2g", 0, 0, 0.189], ["Co", "2g", 0, 0, 0.378], ["In", "1d", 0.5, 0.5, 0.5], ["Ga", "2h", 0.5, 0.5, 0.0953], ["Ga", "2h", 0.5, 0.5, 0.2872]]}}, "values": {"formation_energy_eV_per_atom": -0.102, "energy_above_hull_meV_per_atom": 50, "cohesive_energy_eV_per_atom": 3.84, "band_gap_eV": 0.0, "states_at_fermi_level_per_eV_per_atom": 0.26, "unenhanced_sommerfeld_coefficient_mJ_per_K2_per_mol_of_atoms": 0.6, "density_g_per_cm3": 9.23, "volume_Å3_per_atom": 12.38, "magnetic_order": "antiferromagnetic", "kind_of_order_is_decided_in_this_method": true, "net_moment_μB_per_formula_unit": 0.0, "dimensions_of_bonding": 3, "is_polar": false, "nearest_neighbours_Å": {"Co–Ga": 2.45, "Co–In": 2.71}, "neighbours": {"Co1": "8 Ga at 2.49 Å and 6 Co (2 at 2.79 and 4 at 2.90 Å)", "Co2": "8 Ga (4 at 2.47 and 4 at 2.51 Å) and 6 Co (1 at 2.78, 1 at 2.79 and 4 at 2.90 Å)", "Co3": "4 Ga at 2.45 Å, 4 In at 2.71 Å and 5 Co (1 at 2.78 and 4 at 2.90 Å)", "In": "8 Co at 2.71 Å and 4 In at 2.90 Å", "Ga1": "8 Co (4 at 2.47 and 4 at 2.49 Å) and 6 Ga (1 at 2.81, 1 at 2.82 and 4 at 2.90 Å)", "Ga2": "8 Co (4 at 2.45 and 4 at 2.51 Å) and 5 Ga (1 at 2.82 and 4 at 2.90 Å)"}, "shortest_distances_of_other_pairs_Å": {"In–Ga": 3.12}, "lowest_mixture_of_other_formulas": [{"formula": "CoGa", "space_group": "Pm-3m", "share_of_atoms": 0.8, "formation_energy_eV_per_atom": -0.189, "structure_is_from": "the Materials Project"}, {"formula": "CoIn3", "space_group": "P4_2/mnm", "share_of_atoms": 0.133, "formation_energy_eV_per_atom": -0.011, "structure_is_from": "the Materials Project"}, {"formula": "Co", "share_of_atoms": 0.067}], "energy_above_that_mixture_meV_per_atom": 50}, "notes_on_the_results": {"notes": ["The formation energy is relative to ferromagnetic fcc Co (lower in r²SCAN than its usual form), tetragonal In and α-Ga.", "In its magnetic order, a distortion strains the crystal by up to 1.7%, which is averaged out in the structure that is given.", "Its electrons could fill whole bands, but these overlap the next by at least 1.18 eV."]}, "run_times": {"relaxation_and_ground_state": ["The learned potential PET-OMat, first guess at the structure, which DFT may not use (10 atoms): 9 s on 4 vCPUs (AMD EPYC).", "r²SCAN single point, 13 runs (10 atoms): from 14 s (392 k-points, light settings) to 49 s (392 k-points, spin-polarised, light settings) on 4 vCPUs (AMD EPYC), summing to 6.0 min.", "r²SCAN single point, 24 runs (spin-polarised): from 8 s (20 atoms, 196 k-points, light settings) to 34 s (20 atoms, 432 k-points) on 16 vCPUs (AMD EPYC), summing to 6.4 min.", "r²SCAN relaxation, 4 runs (spin-polarised): from 15 s (10 atoms, 324 k-points, 5 steps) to 27 s (20 atoms, 160 k-points, 5 steps) on 16 vCPUs (AMD EPYC), summing to 93 s.", "r²SCAN single point with band energies (20 atoms, 432 k-points, bands at 188 k-points, spin-polarised): 65 s on 16 vCPUs (AMD EPYC).", "Together these used 2.8 vCPU-hours."]}}